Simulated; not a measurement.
{"formula": "C24H20BRb", "space_group": "I-42m", "property": "Seebeck coefficient against doping and temperature", "of": {"carriers": "electrons"}, "method": {"name": "Boltzmann equation at a constant relaxation time, on r²SCAN's bands with spin–orbit coupling and without rVV10", "program": "The DFT code and BoltzTraP2 26.3.1", "known_error": "In our only tests with gaps over 1 eV in r²SCAN, on three oxides and TiCoSb, whose gaps reach 2.2 eV, it fell short of all 14 measured coefficients, typically by a third."}, "notes": ["BoltzTraP2 interpolated the bands from 24 k-points that symmetry leaves distinct, and misses further points near the edges by about 2 meV.", "Each mass is that of one parabolic band with as many electrons and the same conductivity or Seebeck coefficient.", "The values without an axis are for grains of all orientations side by side.", "While one sign of carrier conducts, the coefficient depends on how the relaxation time changes with energy, and not on its length. The second set of values has scattering in proportion to the density of states, which in doped crystals missed measurements by more, nearly always falling short, and sometimes had the wrong sign.", "The highest power factor is sought among the dopings of 10¹⁷ to 10²¹ per cm³ that give the coefficient the carriers' own sign, and leave the Fermi level within 0.5 eV of the gap.", "Doping only moves the Fermi level in the static crystal's bands, which is crude at 10²¹ per cm³. Phonon drag and polarons are left out, and whether the crystal can be so doped or so heated isn't calculated.", "The remaining notes are on the crystal's structure and ground state.", "The gap in r²SCAN+rVV10 is typically 20 to 30% too narrow, by our tests."], "structure": {"cell": {"a": 11.008, "c": 7.984}, "sites": [["Rb", "2a", 0, 0, 0], ["B", "2b", 0, 0, 0.5], ["C", "8i", 0.0824, 0.0824, 0.3729], ["C", "8i", 0.2096, 0.2096, 0.1164], ["C", "16j", 0.0395, 0.1926, 0.3065], ["C", "16j", 0.1014, 0.2554, 0.1812], ["H", "8i", 0.2571, 0.2571, 0.0168], ["H", "16j", 0.0459, 0.2292, 0.6482], ["H", "16j", 0.0644, 0.3398, 0.1328]], "relaxed_in": "r²SCAN+rVV10", "starting_structure": "a measured one from the Crystallography Open Database"}, "values": {"net_doping_per_cm3": [1e+18, 1e+19, 1e+20, 1e+21], "seebeck_coefficient_microvolt_per_K": {"300 K": [-655, -457, -262, -82], "600 K": [-717, -518, -320, -122], "900 K": [-751, -552, -354, -156]}, "seebeck_coefficient_with_scattering_by_density_of_states_microvolt_per_K": {"300 K": [-592, -394, -203, -62], "600 K": [-689, -491, -295, -113], "900 K": [-736, -538, -340, -148]}, "seebeck_coefficient_by_axis_microvolt_per_K": {"a": {"300 K": [-631, -433, -236, -51], "600 K": [-698, -500, -302, -109], "900 K": [-741, -542, -344, -150]}, "c": {"300 K": [-682, -484, -289, -102], "600 K": [-731, -532, -334, -129], "900 K": [-758, -559, -360, -159]}}, "conductivity_over_relaxation_time_1e18_per_ohm_m_s": {"300 K": [0.0077, 0.076, 0.73, 5.1], "600 K": [0.0046, 0.046, 0.45, 3.6], "900 K": [0.0032, 0.032, 0.31, 2.6]}, "conductivity_over_relaxation_time_by_axis_1e18_per_ohm_m_s": {"a": {"300 K": [0.006, 0.06, 0.56, 3.0], "600 K": [0.003, 0.03, 0.29, 2.1], "900 K": [0.002, 0.02, 0.19, 1.5]}, "c": {"300 K": [0.011, 0.11, 1.1, 9.2], "600 K": [0.0078, 0.078, 0.77, 6.6], "900 K": [0.0057, 0.057, 0.56, 4.8]}}, "fermi_level_above_the_conduction_band_bottom_eV": {"300 K": [-0.14, -0.08, -0.02, 0.07], "600 K": [-0.34, -0.22, -0.1, 0.04], "900 K": [-0.56, -0.38, -0.2, 0.0]}, "conductivity_mass_in_electron_masses": {"300 K": [3.7, 3.7, 3.9, 5.5], "600 K": [6.1, 6.1, 6.2, 7.9], "900 K": [8.8, 8.8, 8.9, 11]}, "seebeck_mass_in_electron_masses": {"300 K": [3.5, 3.5, 3.5, 2.8], "600 K": [2.8, 2.8, 2.8, 2.3], "900 K": [2.4, 2.4, 2.4, 2.1]}, "highest_power_factor_over_relaxation_time_1e10_W_per_m_K2_s": {"300 K": 6.0, "600 K": 6.7, "900 K": 6.8}, "doping_at_that_power_factor_per_cm3": {"300 K": 3e+20, "600 K": 4e+20, "900 K": 6e+20}, "seebeck_coefficient_at_that_power_factor_microvolt_per_K": {"300 K": -179, "600 K": -194, "900 K": -198}, "gap_of_these_bands_eV": 4.01}, "ground_state": {"method": "r²SCAN+rVV10", "program": "dft", "energy_above_hull_meV_per_atom": 133, "magnetic_order": "none"}, "notes_on_the_results": {"notes": ["The bands have a gap of 4.01 eV, against a gap of 4.01 eV without spin–orbit coupling.", "Within 0.3 eV of their bottom, the conduction bands have minima at a point near k = (0.02, 0, 0.35) (2 valleys), at Γ (one valley, 0.15 eV higher), at the zone-boundary point k = (0.5, 0.5, 0) (2 valleys, 0.23 eV higher) and at the zone-boundary point k = (0.5, 0.5, 0.5) (one valley, 0.29 eV higher). Here k is in the reciprocal axes of the conventional cell. Valleys with a barrier of under 15 meV between them count as one."]}, "run_times": {"this_property": ["r²SCAN single point (46 atoms, 3×3×3 k-mesh): 15 s on 4 vCPUs (AMD EPYC).", "r²SCAN single point (46 atoms, 96 k-points): 13 s on 16 vCPUs (AMD EPYC).", "r²SCAN single point with band energies, 2 runs (46 atoms, 3×3×3 k-mesh): 12 s (bands at 32 k-points) and 20 s (bands at 42 k-points) on 16 vCPUs (AMD EPYC).", "r²SCAN+SOC single point with band energies, 2 runs (46 atoms, 3×3×3 k-mesh): 31 s (bands at 17 k-points) and 72 s (bands at 43 k-points) on 16 vCPUs.", "BoltzTraP2, band interpolation and Boltzmann transport (46 atoms, 36 bands, 24 irreducible k-points): 4 s on 4 vCPUs (Intel Xeon).", "BoltzTraP2, band interpolation and search for valleys (46 atoms, 36 bands, 24 irreducible k-points): 2 s on 4 vCPUs (Intel Xeon).", "Together these used 41 vCPU-minutes."]}}